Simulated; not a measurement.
{"formula": "CuCoMnTe3", "space_group": "P2_1/m", "property": "Bader charges", "method": {"name": "r²SCAN+rVV10, with Bader's analysis of the density", "program": "our DFT code", "known_error": "In our tests on over 100 crystals, our DFT code's and VASP's mean charges of an element differed by 0.01 e in the median, and by about 0.3 e at most, in perchlorates, where our DFT code's match a calculation with all the electrons."}, "notes": ["Sites are numbered by element in the order of the structure's list, and are given only where an element's atoms differ by 0.05 e or more.", "A Bader charge is not an oxidation state: in a salt it's usually smaller, and in an alloy it also counts how the atoms share the space.", "Our own script averages the atoms' charges, and gives any maximum of the density on a bond between two like atoms of a non-metal or metalloid to those atoms.", "Electrons between the atoms, as in an electride, count as an atom's unless the density has a maximum there.", "The values leave out spin–orbit coupling.", "The remaining notes are on the crystal's structure and ground state.", "r²SCAN+rVV10 can give a metal moments that are too large, or that the real one lacks, and can choose the wrong order."], "structure": {"cell": {"a": 7.623, "b": 3.786, "c": 10.237, "beta": 105.97}, "sites": [["Cu", "2e", 0.087, 0.25, 0.0828], ["Co", "2e", 0.5378, 0.25, 0.4319], ["Mn", "2e", 0.7212, 0.25, 0.7021], ["Te", "2e", 0.0795, 0.25, 0.8275], ["Te", "2e", 0.2284, 0.25, 0.4982], ["Te", "2e", 0.4425, 0.25, 0.1758]], "relaxed_in": "r²SCAN+rVV10", "starting_structure": "a calculated one from the Open Quantum Materials Database"}, "values": {"mean_charges_e": {"Cu": 0.15, "Co": 0.14, "Mn": 0.85, "Te": -0.38}, "charges_of_unlike_sites_e": {"Te1": -0.36, "Te2": -0.36, "Te3": -0.43}, "mean_basin_volumes_Å3": {"Cu": 14.0, "Co": 12.6, "Mn": 12.4, "Te": 34.3}}, "ground_state": {"method": "r²SCAN+rVV10", "program": "our DFT code", "energy_above_hull_meV_per_atom": 78, "magnetic_order": "ferrimagnetic"}, "run_times": {"this_property": ["Our DFT code, r²SCAN+rVV10 single point with Bader charges (12 atoms, 336 k-points, spin-polarised): 1.7 min on 16 vCPUs (AMD EPYC)."]}}